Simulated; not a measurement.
{"formula": "MgHg3S4", "space_group": "P-43m", "property": "point defect", "of": {"defect": "S vacancy"}, "method": {"name": "DD-RSH-CAM supercell at one k-point, with the atoms held where r²SCAN+rVV10 left them after a search in PBEsol, and corrected for its size", "program": "VASP 6.6.1, with our DFT code for the band gap and the permittivities, and pydefect 0.10.1 for the correction", "known_error": "Seven anion vacancies' levels were 0.2 eV from measured ones on average."}, "notes": ["Charges from +2 to −2 were calculated, in a supercell of 48 atoms whose images lie 10.1 Å apart. There, at one mean-value k-point, away from Γ, VASP relaxed 13 defect structures with PBEsol, and then, with r²SCAN+rVV10, the best at each charge that the defect held. A relaxation stops, often at its first step in the second functional, once it is predicted to gain under 4 meV more in the first or 8 meV in the second, and that gain is counted. One that runs out of steps may have up to 50 meV left. The size correction (after Kumagai and Oba) uses a static permittivity of 16.6.", "The remaining notes are on the crystal's structure and ground state.", "Without spin–orbit coupling, a narrow gap in r²SCAN+rVV10 of a compound of Sb, Te, Hg or Tl can be too wide as well as too narrow."], "structure": {"cell": {"a": 5.83}, "sites": [["Mg", "1a", 0, 0, 0], ["Hg", "3c", 0, 0.5, 0.5], ["S", "4e", 0.2422, 0.2422, 0.2422]], "relaxed_in": "r²SCAN+rVV10", "starting_structure": "a calculated one from the Alexandria database"}, "values": {"host_band_gap_eV": 1.71, "stable_charges": [2, 0], "transition_levels": [{"charges": "+2/0", "above_valence_band_eV": 1.44, "below_conduction_band_eV": 0.27}]}, "ground_state": {"method": "r²SCAN+rVV10", "program": "our DFT code", "energy_above_hull_meV_per_atom": 54, "magnetic_order": "none"}, "notes_on_the_results": {"notes": ["VASP then ran DD-RSH-CAM on five of the defect's structures and on the perfect cell, with the atoms held. Those are the states that were stable in r²SCAN or might become so, and the hybrid hasn't tested any other charge. The valence-band top is the perfect cell's highest level, moved by r²SCAN's step from its k-point to the true top, and the gap of 1.7 eV is DD-RSH-CAM's by our DFT code. These values leave out spin–orbit coupling, which narrows the ground state's gap by 0.03 eV. DD-RSH-CAM's share of exact exchange falls from 100% at short range to 14% at long range, which is the inverse of the crystal's electronic permittivity, and is half way between at 0.4 Å.", "As the Fermi level rises through the gap, the defect's charge goes from +2 to 0. (+2/0) lies 1.44 eV above the valence-band top and 0.27 eV below the conduction-band bottom. It takes more than one electron at once (negative U), and there the charge +1 lies 0.24 eV higher by a hydrogen-like estimate. No negative state was found to be stable in the gap.", "Counting from the valence-band top, the study from r²SCAN+rVV10's energies, in HSE06's gap of 1.4 eV, has (+2/0) at 0.92 eV. That puts (+2/0) 0.44 eV below HSE06's conduction-band bottom.", "At a charge of +2, its nearest Mg (at first 2.45 Å away) moves about 0.55 Å outwards, and its 3 nearest Hg (at first 2.55 Å away) move about 0.6 Å outwards. At a charge of 0, its nearest Mg (at first 2.45 Å away) moves about 0.5 Å outwards, and its 3 nearest Hg (at first 2.55 Å away) move about 0.65 Å inwards."]}, "run_times": {"this_property": ["Our DFT code, r²SCAN DFPT permittivity and Born charges with their ground state (8 atoms, 256 k-points, 9×9×9 k-mesh for the density and further k-points of its own for the field's response): 37 s on 16 vCPUs (AMD EPYC).", "Our DFT code, RPA@r²SCAN dielectric matrix at one q-point with its ground state (8 atoms, 4 k-points, 827 empty bands, 150 eV screening cutoff): 11 s on 16 vCPUs (AMD EPYC).", "Our DFT code, DD-RSH-CAM single point (8 atoms, 5×5×5 k-mesh): 36 s on 16 vCPUs (AMD EPYC).", "Our DFT code, r²SCAN single point, 2 runs (8 atoms): 7 s (54 k-points) and 13 s (256 k-points) on 4 vCPUs (Intel Xeon).", "Our DFT code, r²SCAN single point with band energies, 2 runs (8 atoms, 108 k-points): 5 s (bands at 3 k-points) and 9 s (bands at 51 k-points) on 4 vCPUs.", "Our DFT code, HSE06 single point (8 atoms, 5×5×5 k-mesh): 22 s on 16 vCPUs (AMD EPYC).", "Our DFT code, r²SCAN single point with band energies (8 atoms, 5×5×5 k-mesh, bands at 4 k-points): 6 s on 4 vCPUs (AMD EPYC).", "Our DFT code, r²SCAN DFPT Γ-point phonons, permittivity and Born charges with their ground state (8 atoms, 108 k-points, 9×9×9 k-mesh for the density and further k-points of its own for the field's response): 50 s on 16 vCPUs (AMD EPYC).", "pydefect, finite-size charge corrections, 19 runs: 2 to 4 s each on 4 vCPUs, summing to 47 s.", "Its runs, timed or not, include those on the perfect crystal, and the semilocal search for the defect's structures."]}}